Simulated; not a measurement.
{"formula": "Cd2UF8", "space_group": "I-42m", "property": "magnetic ordering temperature, exchange couplings and magnons", "method": {"name": "r²SCAN+U (U = 1 eV on uranium) fit to collinear orders' energies, with a classical Monte Carlo", "program": "The DFT code and UppASD 6.0.2", "known_error": "Our tests had too few crystals with such spins to give its error."}, "notes": ["These values belong to the calculated collinear order, which may well not be the real one, and another order would have others.", "The couplings are from the energies of collinear orders, with the relaxed crystal held. 6 runs were made, in cells of up to 22 atoms. The k-meshes have 30 to 36 points. The order's distortion, which is averaged out of the structure, is left out of these runs too. It lowers the calculated order, so the model can understate that order's stability and its ordering temperature.", "The remaining notes are on the crystal's structure and ground state.", "The ground state's moments on uranium are the spins alone, without the orbital moments that spin–orbit coupling brings. The real moments on uranium, and their order, may be quite different, or they may vanish.", "In our tests on UO₂, CeO₂ and CeF₃, the gap in r²SCAN+U was about 1 to 3 eV too narrow (against the measured gaps in Chen and Kaltsoyannis, J. Phys. Chem. C 126, 11426, 2022; Lukens et al., Chemical Science, 2023; and Itoh et al., Journal of Luminescence, 2009).", "With spin–orbit coupling a gap in r²SCAN+U is usually too narrow, so it needn't be nearer the real one than the gap without.", "r²SCAN+U can choose the wrong magnetic order, or give one to a crystal that really has none."], "caution": "The crystal's structure or ground state is in some doubt; see the notes after the results.", "values": {"curie_temperature_K": null}, "structure": {"cell": {"a": 5.287, "c": 11.604}, "sites": [["Cd", "4e", 0, 0, 0.3202], ["U", "2a", 0, 0, 0], ["F", "8i", 0.1896, 0.1896, 0.17], ["F", "8i", 0.2236, 0.2236, 0.44]], "relaxed_in": "r²SCAN+U (U = 1 eV on uranium)", "starting_structure": "a calculated one, made by putting other elements into a structure from the Materials Project or the Crystallography Open Database and relaxing it with the learned potential PET-OMat"}, "ground_state": {"method": "r²SCAN+U", "program": "dft", "energy_above_hull_meV_per_atom": 33, "magnetic_order": "ferromagnetic", "kind_of_order_is_decided_in_this_method": false}, "notes_on_the_results": {"notes": ["Because of the f moments of U, none of the figures below is given as a value.", "They are fitted to E = −Σ J e·e over pairs of unit vectors, so a positive J favours parallel spins. There are 3 couplings, out to 7.5 Å, which take in those of longer bonds. They have as many terms as there are energies, so nothing tests the fit. The spins are U 2.0 μB, by the orders' net moments. Spin–orbit coupling is left out, and the functional describes the f moments of U badly, so what follows may be far from the truth.", "No coupling reaches 0.01 meV, so its spins are as good as free, and there are no values.", "The remaining notes are on the crystal's structure and ground state.", "The magnetic order is undecided, since the lowest states are too close to rank with confidence.", "An order of the f orbitals shifts atoms by up to 0.01 Å, which is averaged out in the structure that is given."]}, "run_times": {"this_property": ["r²SCAN+U single point, 6 runs (22 atoms, spin-polarised): from 2.3 min (32 k-points) to 5.1 min (30 k-points) on 4 vCPUs (Intel Xeon), summing to 22 min."]}}